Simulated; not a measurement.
{"formula": "SrTiO3", "space_group": "I4/mcm", "property": "dielectric response", "method": {"name": "r²SCAN perturbation theory, at 0 K", "program": "dft", "known_error": "In our tests against measurements, in r²SCAN, electronic permittivities over 5, in transition metals' compounds, were typically 16% too high (12 crystals)."}, "notes": ["The indices and the reflectance, at normal incidence, hold well below the gap and above the vibrations, and the polarisability is by Clausius and Mossotti's relation. A single permittivity is a mean over directions, and the single index and the reflectance follow from the mean electronic permittivity. The principal indices are listed lowest first, and the birefringence is their spread.", "Tensors have x along a and y in the plane of a and b, and a Born tensor is that of the atom at its site's listed position, with a row for each direction of the field. An element's sites are numbered in the structure's order.", "The listed frequencies are harmonic, at Γ and transverse, with each degenerate set given once, and a negative one is imaginary. Stability away from Γ wasn't calculated.", "The remaining notes are on the crystal's structure and ground state.", "The gap in r²SCAN is typically 20 to 30% too narrow, by our tests."], "structure": {"cell": {"a": 5.518, "c": 7.827}, "sites": [["Sr", "4b", 0, 0.5, 0.25], ["Ti", "4c", 0, 0, 0], ["O", "4a", 0, 0, 0.25], ["O", "8h", 0.2333, 0.7333, 0]], "relaxed_in": "r²SCAN", "starting_structure": "a calculated one from the Open Quantum Materials Database"}, "values": {"static_permittivity": null, "electronic_permittivity": 5.65, "ionic_permittivity": null, "refractive_index": 2.38, "principal_refractive_indices": [2.375, 2.375, 2.378], "birefringence": 0.003, "reflectance_below_the_gap": 0.166, "electronic_polarisability_Å3_per_formula_unit": 8.64, "static_permittivity_tensor": null, "electronic_permittivity_tensor": [[5.64, 0, 0], [0, 5.64, 0], [0, 0, 5.65]], "born_charges_e": [{"site": "Sr", "mean": 2.51, "tensor": [[2.5, 0, 0], [0, 2.5, 0], [0, 0, 2.53]]}, {"site": "Ti", "mean": 7.13, "tensor": [[7.13, -0.22, 0], [0.22, 7.13, 0], [0, 0, 7.13]]}, {"site": "O1", "mean": -3.21, "tensor": [[-1.98, 0, 0], [0, -1.98, 0], [0, 0, -5.66]]}, {"site": "O2", "mean": -3.21, "tensor": [[-3.82, 1.84, 0], [1.84, -3.82, 0], [0, 0, -2.0]]}], "infrared_active_frequencies_cm-1": [-88, -87, 163, 167, 256, 433, 531, 533], "permittivity_that_each_adds": null, "other_optical_frequencies_cm-1": [26, 88, 139, 142, 261, 432, 444, 445, 470, 474, 835], "highest_polar_longitudinal_frequency_cm-1": 767}, "measured": ["The measured highest infrared-active phonon that isn't an LO mode is 546 cm⁻¹, at room temperature, by infrared reflectivity, on a bulk crystal, for the crystal whose published structure has space group Pm-3m (Xu et al., Nature Communications, 2024).", "The measured static permittivity is 316.3, at room temperature, by microwave cavity resonance, on a single crystal, for the crystal whose published structure has space group Pm-3m (Zhao et al., arXiv:2008.07088, 2020).", "The measured electronic permittivity is 5.1, for light of 0.9 eV, at 300 K, by ellipsometry, on a single crystal, for the crystal whose published structure has space group Pm-3m (Rössle et al., arXiv:1309.1245, 2013).", "The measured refractive index is 2.264, for light of 2,000 nm, by minimum deviation in a prism, on a single crystal, for the crystal whose published structure has space group Pm-3m (Bond, Journal of Applied Physics, 1965).", "A measured frequency includes anharmonicity, which a harmonic one leaves out, and a mode that the measurement doesn't see can lie higher.", "A static permittivity can change greatly with temperature where a phonon is soft.", "An index that is measured with visible or near-infrared light lies above its long-wavelength limit, and the more so the nearer the light is to the gap.", "Measured on SrTiO3 (Pm-3m): electronic permittivity 6.2 (square of refractive index).", "Measured on SrTiO3 (perovskite, Pm-3m): electronic permittivity 5.2.", "Measured on SrTiO3 (Pm-3m): electronic permittivity 6.1 (refractive index squared).", "Measured on SrTiO3 (cubic perovskite, Pm-3m): highest zone-centre phonon 546 cm⁻¹ (earlier experimental reports).", "Measured on SrTiO3 (Pm-3m): refractive index 2.417 (at 580 nm).", "Measured on SrTiO3 (Pm-3m): refractive index 2.409 (single crystal, at 589 nm, Verneuil boule).", "Measured on SrTiO3 (Pm-3m): refractive index 2.41 (visible light).", "Measured on SrTiO3 (phase not stated): size of the birefringence 0.0024 (single crystal, fully 18O-substituted, approximate low-temperature maximum, under 1.40 kV/cm along [110], rotating analyzer).", "Measured on SrTiO3 (phase not stated): size of the birefringence 0.001 (single crystal, 99% 18O-substituted, ferroelectric, approximate low-temperature maximum, zero field, rotating analyzer)."], "ground_state": {"method": "r²SCAN", "program": "dft", "energy_above_hull_meV_per_atom": 0, "magnetic_order": "none"}, "notes_on_the_results": {"notes": ["The static permittivity is too unsure to count as a result. A vibration at Γ is imaginary, at 88i cm⁻¹, so in r²SCAN the crystal would distort, unless zero-point motion or heat holds it. The ions' response holds only at a minimum. Moving the atoms along the vibration at 88i cm⁻¹ would lower the space group to Ima2 or Fmm2, or further, depending on how its components are combined. From the electrons and the real vibrations alone, the static permittivity would be 7.46 in the plane of a and b and 7.02 along c, with a mean of 7.32.", "The lowest optical vibration's kinetic energy is 65% O and 32% Ti, and the highest one's 100% O.", "By site, the lowest vibration's kinetic energy is 44% O2, 32% Ti and 21% O1.", "The structure's symmetry forbids piezoelectricity.", "The remaining notes are on the crystal's structure and ground state.", "The crystal's relaxation began in space group Cmcm with 20 atoms in the primitive cell, and ended within 0.03 Å of the higher symmetry of space group I4/mcm."]}, "run_times": {"this_property": ["r²SCAN DFPT Γ-point phonons, permittivity and Born charges with their ground state (10 atoms, 5×5×5 k-mesh, further k-points of its own for the field's response): 17 s on 16 vCPUs (AMD EPYC)."]}}